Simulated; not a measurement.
{"title": "Selective deposition: the packing of a layer of SiMe₂(NMe₂)₂ [bis(dimethylamino)dimethylsilane] on amorphous TiO₂ with 4.1 OH per nm²", "series": [{"series": "Selective deposition: a layer of SiMe₂(NMe₂)₂ [bis(dimethylamino)dimethylsilane] on each surface", "what_changes": "the surface"}, {"series": "Selective deposition: a layer of each inhibitor on amorphous TiO₂ with 4.1 OH per nm²", "what_changes": "the inhibitor"}], "layer": "a layer of SiC₄H₁₂N from SiMe₂(NMe₂)₂, held by Si–O and N–Ti bonds, in place of some of the face's H", "equation": "SiMe₂(NMe₂)₂ + H* → SiC₄H₁₂N* + C₂H₇N", "notation": "A star marks what is bound to the surface.", "method": {"slab": "The slab is a free film of fixed area, which a learned potential quenched from the melt and r²SCAN+rVV10 relaxed. Its lower part is held, and its back is bare. r²SCAN+rVV10 chose the places of three split water molecules on top, and found none of the potential's annealed forms lower. For this record DFT relaxed all but the 47 held atoms of the slab's 117 (Ti₃₆H₆O₇₅), in a periodic cell of 13.00 by 13.00 Å at 120° (1.46 nm²) that is 30 Å high.", "dft": "Plane-wave PAW DFT, with a cutoff of 540 eV (around which the plane waves fade out), the Γ point alone, Gaussian smearing of 0.01 eV and a dipole correction. Each gas is one molecule in a box, at the same cutoff. Structures were converged on r²SCAN+rVV10's own forces, nearly always to 0.04 eV/Å, and to 0.1 unless a doubt says otherwise, by our optimiser, in which a learned potential only chooses the next point. Each energy is then a single point with a search for lower electronic states, magnetic ones included. The values in HSE06-D3(BJ), optB88-vdW, rev-vdW-DF2 and ωB97M-V are such single points on r²SCAN+rVV10's structures, and not those methods' own minima or saddles.", "form": "Its form is the product of a first reaction on the clean face: exchange of its NMe₂ with the face's O–H. Our rule on r²SCAN+rVV10's rates picked it as the likeliest to last, of the forms that were calculated.", "search": "Molecules were added one at a time, from 333 starts in all, which the potential PET-MAD (PET-MAD-S 1.6, learned from r²SCAN without spin), with D3(BJ) added, relaxed and ranked. In that search each took the lowest site that was left, and the earlier ones kept theirs, though DFT may have preferred other sites at each coverage. The best were also annealed from 450 K with a second learned potential. At each listed coverage DFT took a few steps from the best few of each search, and relaxed the lowest. A lower packing may exist."}, "known_errors": ["This method's transition states missed our check against measurements: r²SCAN+rVV10 put 18 of 19, mostly of small molecules on silicon and metals, lower against the gas than experiments do, and was off by 0.38 eV on average (76% of their mean size, or 3.7 decades in a rate at 250 °C), and rev-vdW-DF2 by 0.30 eV (59%). A second check judged r²SCAN+rVV10's mean errors by pass marks that we fixed beforehand. Its measurements are mostly of small molecules, and its desorptions mostly of weakly bound ones, near 200 K. The 55 free-energy barriers to desorption from metals were 22% off, mostly too high, which passes, but is no better than guessing one value for all (rev-vdW-DF2 was 30% off, mostly too low, and misses). Without Au and Ag r²SCAN+rVV10's error is 32%, which would miss. The 31 on bare oxides and graphite were 18% off, which passes (rev-vdW-DF2 was 29% off, and misses). The 20 prefactors of desorption were 1.5 decades off, mostly too high, which only just passes, but is no better than guessing one value for all. The 16 free-energy barriers to a first reaction on metals were 26% off, mostly too low, which misses (rev-vdW-DF2 was 26% off, mostly too low, and misses). The 14 free-energy barriers to a layer's decomposition on metals were 51% off, mostly too high, which misses, and is no better than guessing one value for all (rev-vdW-DF2 was 50% off, and misses). The worst was four times too high, in a perfect layer that left its fragments no free site, and 3 more layers gave no value. The 10 chances that a precursor reacts at a collision were 4.2 decades off, too high in 8, which misses, and is no better than guessing one value for all (rev-vdW-DF2 was 4.0 decades off, too high in 8, and misses). About half of those references are our estimates from the dose that saturates a face, whereas the calculation is for its best site. The 12 chances that H₂ or CH₄ reacts at a collision with a metal were 1.6 decades off, too high in 12, which passes (rev-vdW-DF2 was 1.0 decades off, too high in 10, and passes). The 43 full layers' densities were 27% off, which misses. On metals the outcome was right for 42 of 43 molecules that react on heating, and 18 of 27 that leave whole, which misses. Another 5 of its slowest cases hadn't ended. No rate was checked for a precursor of Mo, Ru or Hf, on a native oxide, or for any precursor on a layer.", "Of 30 random early layers that were searched again, twice as hard and from another seed, 28 (nine on conductors) were compared in r²SCAN+rVV10, as the other two had since been given another form. The full layer's count changed in 10 (36%), by one molecule in seven and by two in three, so its density is rough. At the same coverage the mean energy of adding moved by 0.05 eV on average (4% of its mean size), either way. The first molecule's moved by over 0.1 eV in five, and by 0.69 eV (32%) at most.", "This is one patch of 1.5 nm² of one glass, whose sites differ from each other and from other patches'. It has a hollow about 5 Å deep. In r²SCAN+rVV10 its three water molecules gain 1.35, 1.05 and 0.44 eV in turn, so the last is too weakly bound to stay even in moist air, and the second would probably desorb in a hot, dry reactor.", "Every molecule takes one form, that of the first on the clean face, and counts only if it lies about as close to the face as that. Later reactions, such as further bonds to the face or cross-links, are left out, as are the barriers to adding each molecule. The cell holds a whole number of molecules, so the density comes in steps of 0.68 per nm². A real layer has disorder and gaps that so small a cell can't show.", "Energies are electronic ones, extrapolated to no smearing, with no zero-point, thermal or entropy terms and no spin–orbit coupling. They hold for this slab and coverage, and the slab's size wasn't varied for this case.", "These are calculated steps on ideal slabs, and no forecast of whether or where a film grows, even where the methods agree. A rule that we built on such steps called 22 of 50 published cases of selective deposition rightly (44%), where always saying “no selectivity” gets 25."], "coverages": {"about": "An energy of adding is the equation's, for each molecule that was added since the row before, and is negative where that is favourable. Heights are those of each molecule's top atom above the clean face's four highest heavy atoms. The hidden share and the widest opening (a circle's diameter) are of the molecules' van der Waals spheres, seen from straight above. The spacing is the mean distance to the nearest molecule's foot. Charges are Bader's, for each molecule's largest fragment. All but the energies are r²SCAN+rVV10's.", "in_order": [{"molecules": 0, "per_nm2": 0.0, "protons_on_the_face": {"O–H": 6}, "dipole_e_Å": 0.3, "levels_from_the_vacuum_eV": {"highest_filled": -7.82, "lowest_empty": -4.6}}, {"molecules": 1, "per_nm2": 0.7, "bonds_to_the_face": {"Si–O": {"for_each_molecule": 1.0, "mean_Å": 1.66}}, "hydrogen_bonds": {"the face's O–H to its N": {"for_each_molecule": 1.0, "mean_Å": 1.65}}, "heights_Å": [3.0], "spacing_Å": 13.0, "hidden_share": 0.26, "widest_opening_Å": 7.9, "charge_e": 0.96, "protons_on_the_face": {"O–H": 5}, "dipole_e_Å": 0.81, "levels_from_the_vacuum_eV": {"highest_filled": -6.2, "lowest_empty": -3.96}}, {"molecules": 2, "per_nm2": 1.4, "bonds_to_the_face": {"Si–O": {"for_each_molecule": 1.0, "mean_Å": 1.65}, "N–Ti": {"for_each_molecule": 0.5, "mean_Å": 2.46}}, "hydrogen_bonds": {"the face's O–H to its N": {"for_each_molecule": 0.5, "mean_Å": 1.63}}, "heights_Å": [3.0, 3.1], "spacing_Å": 7.0, "hidden_share": 0.51, "widest_opening_Å": 6.9, "charge_e": 0.94, "protons_on_the_face": {"O–H": 4}, "dipole_e_Å": 1.14, "levels_from_the_vacuum_eV": {"highest_filled": -5.91, "lowest_empty": -3.54}}, {"molecules": 3, "per_nm2": 2.0, "is": "the full layer", "bonds_to_the_face": {"Si–O": {"for_each_molecule": 1.0, "mean_Å": 1.66}, "N–Ti": {"for_each_molecule": 0.3, "mean_Å": 2.46}}, "heights_Å": [2.4, 3.1, 4.5], "spacing_Å": 5.5, "hidden_share": 0.75, "widest_opening_Å": 4.2, "charge_e": 0.9, "protons_on_the_face": {"O–H": 3}, "dipole_e_Å": 1.05, "levels_from_the_vacuum_eV": {"highest_filled": -5.0, "lowest_empty": -3.66}}, {"molecules": 4, "per_nm2": 2.7, "is": "one more than the full layer", "bonds_to_the_face": {"Si–O": {"for_each_molecule": 1.0, "mean_Å": 1.66}, "N–Ti": {"for_each_molecule": 0.2, "mean_Å": 2.46}}, "heights_Å": [2.3, 3.4, 3.4, 4.6], "spacing_Å": 4.8, "hidden_share": 0.96, "widest_opening_Å": 1.3, "charge_e": 0.89, "protons_on_the_face": {"O–H": 2}, "dipole_e_Å": 1.18, "levels_from_the_vacuum_eV": {"highest_filled": -4.89, "lowest_empty": -3.5}}]}, "full_layer": {"criterion": "By our own criterion the layer is full once further molecules would each gain over 0.6 eV less than the first, on average. That is, roughly and within bounds of our own, how much more weakly a molecule could bind and still be taken up and stay at 200 °C.", "molecules": 3, "per_nm2": 2.0, "count_by_each_method_among_the_listed_coverages": {"r²SCAN+rVV10": 3, "rev-vdW-DF2": 3, "optB88-vdW": 3, "HSE06-D3(BJ)": 3, "ωB97M-V": 3}}, "values": [{"quantity": "the energy of adding the first molecule", "eV": {"r²SCAN+rVV10": -1.43, "rev-vdW-DF2": -1.34, "optB88-vdW": -1.54, "HSE06-D3(BJ)": -1.59, "ωB97M-V": -1.41}, "agreement": "The slab's 5 methods with dispersion agree on the sign, and span 0.25 eV, or 17% of r²SCAN+rVV10's value."}, {"quantity": "the mean energy of adding a molecule, up to the full layer", "eV": {"r²SCAN+rVV10": -1.31, "rev-vdW-DF2": -1.17, "optB88-vdW": -1.41, "HSE06-D3(BJ)": -1.45, "ωB97M-V": -1.36}, "agreement": "The slab's 5 methods with dispersion agree on the sign, and span 0.28 eV, or 21% of r²SCAN+rVV10's value."}], "structure": {"about": "The full layer as r²SCAN+rVV10 relaxed it, in Å, without the hydrogens on carbon. The vacuum lies along +z.", "cell_in_the_plane": [[13.0, 0.0], [-6.5, 11.26]], "molecules": ["Si 7.03 11.34 16.93; C 7.23 13.18 17.08; C 6.19 10.62 18.44; C 9.71 11.26 16.17; N 8.55 10.59 16.73; C 8.91 9.34 17.38", "Si -0.05 8.07 18.19; C -1.36 7.57 19.40; C 1.38 8.89 19.04; C -0.26 5.42 17.33; N 0.48 6.69 17.19; C 1.92 6.39 17.10", "Si 5.50 5.96 19.13; C 5.21 4.14 18.87; C 4.38 6.65 20.45; C 8.22 5.72 18.76; N 7.13 6.26 19.56; C 7.57 7.32 20.45"], "atoms_of_the_face_that_they_are_bonded_to": "O 5.93 11.14 15.66; Ti -0.31 8.20 15.41; O 5.08 6.72 17.72; O -0.67 9.03 17.01"}, "run_times": ["search for a layer's packing with the learned potential PET-MAD and D3(BJ), 6 runs (135 to 225 atoms): 5 to 956 s each on 32 vCPUs (AMD EPYC, Intel Xeon).", "r²SCAN+rVV10 relaxation, with the learned potential PET-MAD choosing the steps, 3 runs (117 to 151 atoms): 31 to 129 s each on 16 vCPUs (AMD EPYC).", "r²SCAN+rVV10 single point, with a search for lower electronic states, 8 runs (117 to 202 atoms): 104 to 186 s each on 16 vCPUs (AMD EPYC).", "anneals by molecular dynamics, and relaxations with a learned potential, and not DFT, 5 runs (134 to 202 atoms): 122 to 161 s each on one shared H100.", "r²SCAN+rVV10 start of a relaxation, with the learned potential PET-MAD choosing the steps, 25 runs (134 to 202 atoms): 51 to 175 s each on 16 vCPUs (AMD EPYC).", "r²SCAN+rVV10 relaxation of a molecule in the DFT code, with the learned potential PET-MAD choosing the steps, 2 runs (10 to 27 atoms): 25 to 41 s each on 8 vCPUs (AMD EPYC).", "r²SCAN+rVV10 single point of a molecule in the DFT code, with a search for lower electronic states, 2 runs (10 to 27 atoms): 23 to 43 s each on 8 vCPUs (AMD EPYC).", "search for a layer's weakest molecule with the learned potential PET-MAD and D3(BJ) (171 atoms): 99 s on 16 vCPUs (AMD EPYC).", "rev-vdW-DF2 single point, with a search for lower electronic states, 6 runs (117 to 185 atoms): 68 to 82 s each on 16 vCPUs (AMD EPYC, Intel Xeon).", "optB88-vdW single point, with a search for lower electronic states, 6 runs (117 to 185 atoms): 57 to 113 s each on 16 vCPUs (AMD EPYC).", "HSE06-D3(BJ) single point, with a search for lower electronic states, 2 runs (117 to 151 atoms): 19 to 20 s each on one H200.", "ωB97M-V single point, with a search for lower electronic states, 4 runs (117 to 185 atoms): 38 to 149 s each on one H200.", "HSE06-D3(BJ) single point, with a search for lower electronic states, 4 runs (134 to 185 atoms): 25 to 26 s each on one H100.", "ωB97M-V single point, with a search for lower electronic states, 2 runs (151 atoms): 52 to 56 s each on one H100.", "rev-vdW-DF2 single point of a molecule in the DFT code, with a search for lower electronic states, 2 runs (10 to 27 atoms): 19 to 36 s each on 8 vCPUs (AMD EPYC).", "optB88-vdW single point of a molecule in the DFT code, with a search for lower electronic states, 2 runs (10 to 27 atoms): 19 to 37 s each on 8 vCPUs (AMD EPYC).", "HSE06-D3(BJ) single point of a molecule in the DFT code, with a search for lower electronic states (27 atoms): 10 s on one H200.", "ωB97M-V single point of a molecule in the DFT code, with a search for lower electronic states (27 atoms): 15 s on one H200.", "HSE06-D3(BJ) single point of a molecule in the DFT code, with a search for lower electronic states (10 atoms): 25 s on 8 vCPUs (AMD EPYC).", "ωB97M-V single point of a molecule in the DFT code, with a search for lower electronic states (10 atoms): 52 s on 8 vCPUs (AMD EPYC)."]}